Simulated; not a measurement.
{"formula": "Gd2(C2O4)(HPO3)2·4H2O", "space_group": "P-1", "property": "magnetic ground state among collinear orders", "method": {"name": "r²SCAN", "program": "dft", "known_error": "On compounds whose moments are Gd's in our tests, it told rightly whether a magnet has a net moment or is an antiferromagnet in 74 of 88, and gave a net moment to 14 of the 68 antiferromagnets. Its competing phases and elements may have used one too. Put on one zero, their energies agreed within 0.13 meV per atom in nine of ten, but about one magnetic run in fifty ended in another state."}, "notes": ["The formula unit of a net moment is GdH₅CPO₇.", "The moments are spins alone, and a site's is that within a sphere whose radius is about 0.4 of its atom's shortest bond.", "The gap in r²SCAN is typically 20 to 30% too narrow, by our tests."], "caution": "Some of these results are doubtful; see the notes after them.", "structure": {"cell": {"a": 6.531, "b": 6.924, "c": 7.572, "alpha": 110.36, "beta": 94.65, "gamma": 90.61}, "sites": [["Gd", "2i", 0.1273, 0.223, 0.4349], ["H", "2i", 0.1699, 0.5172, 0.8251], ["H", "2i", 0.281, 0.3264, 0.86], ["H", "2i", 0.3887, 0.7119, 0.2992], ["H", "2i", 0.5519, 0.1563, 0.9348], ["H", "2i", 0.5378, 0.7628, 0.8717], ["C", "2i", 0.0664, 0.9096, 0.0011], ["P", "2i", 0.3306, 0.7474, 0.4808], ["O", "2i", 0.0605, 0.7582, 0.8492], ["O", "2i", 0.1702, 0.9276, 0.1524], ["O", "2i", 0.1805, 0.5709, 0.4701], ["O", "2i", 0.2011, 0.9412, 0.5379], ["O", "2i", 0.2025, 0.3724, 0.7666], ["O", "2i", 0.4308, 0.2163, 0.9951], ["O", "2i", 0.4745, 0.2329, 0.3899]], "relaxed_in": "r²SCAN", "starting_structure": "a measured one from the Crystallography Open Database"}, "values": {"magnetic_order": "antiferromagnetic", "kind_of_order_is_decided_in_this_method": false, "net_moment_μB_per_formula_unit": 0.0, "site_moments_μB": {"Gd": [6.88, -6.88]}, "list_of_orders": [{"order": "spins opposed in all of the Gd–Gd pairs at 3.94 Å, none at 4.03 Å, none at 5.96 Å and all at 6.30 Å", "energy_meV_per_magnetic_atom": -0.2}, {"order": "spins opposed in all of the Gd–Gd pairs at 3.94 Å, none at 4.03 Å, none at 5.96 Å and none at 6.30 Å", "energy_meV_per_magnetic_atom": -0.2}, {"order": "spins opposed in all of the Gd–Gd pairs at 3.94 Å, none at 4.03 Å, all at 5.96 Å and all at 6.30 Å", "energy_meV_per_magnetic_atom": -0.2}, {"order": "spins opposed in all of the Gd–Gd pairs at 3.94 Å, none at 4.03 Å, all at 5.96 Å and none at 6.30 Å", "energy_meV_per_magnetic_atom": -0.2}, {"order": "the ground state's order (spins opposed in all of the Gd–Gd pairs at 3.94 Å, all at 4.03 Å, all at 5.96 Å and all at 6.30 Å)", "energy_meV_per_magnetic_atom": -0.1}, {"order": "parallel spins", "energy_meV_per_magnetic_atom": 0}]}, "ground_state": {"method": "r²SCAN", "program": "dft", "energy_above_hull_meV_per_atom": 110}, "notes_on_the_results": {"notes": ["By their coarse meshes of k-points, the list's energies can be several meV off.", "The lowest orders that were compared lie within 1 meV per magnetic atom of each other, so in this method the crystal would order only below about 10 K, if at all, unless other pairs of spins couple more strongly.", "The magnetic order is undecided, since the lowest states are too close to rank with confidence. One of them has a net moment of 7.0 μB per formula unit, and the values are for another. Spins are opposed in all of the Gd–Gd pairs at 3.94 Å and in all at 4.03 Å. The spins form alternating (010) layers, 2.9 to 3.6 Å apart.", "This is the lowest state found from 16 collinear starts. The list's distances and energies, per Gd, are from rougher runs with fewer k-points, on the structure relaxed from parallel spins. With the full k-points, and relaxed only where that promised a gain, this state lies 0.1 meV per Gd below parallel spins. Relaxing this order promised next to no gain, so its structure is the one to which the parallel start relaxed. The order that is lowest in the list has no final run to set against this one, so the pattern of the opposed spins is in doubt. The list leaves out further states, from −0.1 up."]}}